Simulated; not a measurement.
{"formula": "La4N2S3", "space_group": "C2/m", "property": "refractive index and optical absorption", "method": {"name": "r²SCAN+rVV10 by independent particles, moved to HSE06's gap, without excitons, local fields, phonons or spin–orbit coupling", "program": "dft", "known_error": "In our tests on 54 crystals with direct gaps over 1.2 eV, it missed the refractive index measured below the gap by 3% on average, while Abbe numbers were about a quarter too high, and absorption near the edge was often only half the measured."}, "notes": ["r²SCAN+rVV10 misplaces the f levels of La, so the transitions from or to them are unreliable.", "The onsets share the error of HSE06's gap. In our tests on 150 semiconductors to which it gave 1 to 4 eV, HSE06 missed the measured gap by 0.3 eV on average, and was up to about 1 eV too narrow in ionic ones.", "Coordinates of k are in the reciprocal axes of the conventional cell.", "The remaining notes are on the crystal's structure and ground state.", "The gap in r²SCAN+rVV10 is typically 20 to 30% too narrow, by our tests."], "caution": "The crystal's structure or ground state is in some doubt; see the notes after the results.", "values": {"refractive_index_at_long_wavelengths": 2.42, "electronic_permittivity": 5.85, "refractive_index_at_589_nm": 2.58, "refractive_index_at_589_nm_by_polarisation": {"perpendicular to the bc plane": 2.57, "along c": 2.58, "along b": 2.59}, "birefringence_at_long_wavelengths": 0.019, "birefringence_at_589_nm": 0.021, "abbe_number": null, "onset_of_direct_absorption_at_1_per_μm_eV": 2.87, "onset_above_band_gap_eV": 0.7, "onset_of_direct_absorption_at_10_per_μm_eV": 3.28, "direct_absorption_at_589_nm_per_μm": 0, "efficiency_of_an_ideal_solar_cell_0.5_μm_thick_by_direct_absorption_percent": 8.4}, "structure": {"cell": {"a": 13.697, "b": 4.08, "c": 10.652, "beta": 131.17}, "sites": [["La", "4i", 0.2555, 0, 0.3609], ["La", "4i", 0.4365, 0, 0.1384], ["N", "4i", 0.349, 0, 0.6434], ["S", "2a", 0, 0, 0], ["S", "4i", 0.1597, 0, 0.7729]], "relaxed_in": "r²SCAN+rVV10", "starting_structure": "a calculated one from the Open Quantum Materials Database"}, "ground_state": {"method": "r²SCAN+rVV10", "program": "dft", "energy_above_hull_meV_per_atom": 15, "magnetic_order": "none"}, "notes_on_the_results": {"notes": ["Every transition is moved up by 0.55 eV, which makes the least direct gap 2.22 eV, as in HSE06. The band gap in HSE06 is 2.17 eV, and without phonons nothing is absorbed between the two.", "The transition across r²SCAN+rVV10's least direct gap, at the zone-boundary point k = (1, 0, −0.5), is weak: its Kane energy 2|p|²/m is 0.14 eV, as a mean over polarisations. The first transition at that point whose mean Kane energy is 1 eV or more lies 1.48 eV higher.", "Direct absorption that is under 1 per μm, but can still matter in a thick piece, begins at the least direct gap of 2.22 eV.", "Some polarisation reaches 1 per μm at 2.81 eV, and at 3.06 eV all of them do, a spread of 0.25 eV. The first polarisation lies at 13° from c and the last at 61° from a, 84° apart.", "Up to 9 eV, the mean ε₂, smoothed, has a peak of 7.3 at 5.2 eV.", "The mean index rises by 0.1460 from 656 to 486 nm, for an Abbe number of 10.9, which doesn't count, since the crystal absorbs at or near those wavelengths.", "Sunlight (AM1.5G) offers 11.1 mA/cm² above the band gap of 2.17 eV, of which a film 500 nm thick on a mirror, with no reflection at its front, absorbs 4.9. With only the radiative loss of a perfect absorber with that gap, a film's efficiency would be 8.4%.", "The remaining notes are on the crystal's structure and ground state.", "The crystal lies 15 meV per atom above another structure of this formula, one from the Materials Project in space group Pnnm."]}, "run_times": {"this_property": ["HSE06 single point with band energies (9 atoms, 60 k-points, bands at 5 k-points): 25 s on 16 vCPUs (AMD EPYC).", "r²SCAN+rVV10 single point with independent-particle optics, 2 runs (9 atoms, 81 k-points): 21 s (1 k-point for the optics, 65 empty bands) and 4.8 min (90 empty bands) on 4 vCPUs (AMD EPYC).", "Together these used 27 vCPU-minutes."]}}